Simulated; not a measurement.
{"formula": "CsB3O5", "space_group": "P2_12_12_1", "property": "relaxed structure and ground state", "method": {"name": "rVV10", "program": "VASP 6.6.1", "in_general": "The crystal is relaxed with density functional theory in VASP, a plane-wave PAW code, using rVV10, a nonlocal van der Waals functional, with spin. DFT starts from a learned potential's guess (PET-MAD or PET-OMat) where that lies near the starting structure, and from the starting structure too where the guess goes far. A few collinear magnetic orders are tried wherever a moment survives, and the relaxation keeps the starting symmetry unless such an order lowers it. All this is at 0 K, for perfectly ordered crystals, without zero-point energy, spin–orbit coupling or a Hubbard U. VASP gives the energies, forces and stresses, and our own optimiser moves the atoms and the cell, with the stress corrected for the finite cutoff."}, "structure": {"cell": {"a": 6.141, "b": 8.524, "c": 9.309}, "sites": [["Cs", "4a", 0.0184, 0.2368, 0.1268], ["B", "4a", 0.0301, 0.9253, 0.8082], ["B", "4a", 0.0839, 0.1474, 0.6482], ["B", "4a", 0.2232, 0.6271, 0.0337], ["O", "4a", 0.0377, 0.7707, 0.771], ["O", "4a", 0.0702, 0.5609, 0.9468], ["O", "4a", 0.1311, 0.4802, 0.5972], ["O", "4a", 0.1751, 0.0306, 0.7489], ["O", "4a", 0.2667, 0.2164, 0.5655]], "relaxed_in": "rVV10", "starting_structure": "a measured one from the Crystallography Open Database", "before_relaxation": {"space_group": "P2_12_12_1", "cell": {"a": 6.213, "b": 8.521, "c": 9.17}, "sites": [["Cs", "4a", 0.0196, 0.2412, 0.1293], ["B", "4a", 0.0288, 0.9247, 0.8051], ["B", "4a", 0.0755, 0.149, 0.6477], ["B", "4a", 0.2342, 0.629, 0.0306], ["O", "4a", 0.0376, 0.772, 0.7672], ["O", "4a", 0.0857, 0.5656, 0.9435], ["O", "4a", 0.127, 0.4786, 0.5974], ["O", "4a", 0.1679, 0.0306, 0.7449], ["O", "4a", 0.248, 0.2147, 0.5589]]}}, "values": {"volume_Å3_per_atom": 13.54, "density_g_per_cm3": 3.34, "formation_energy_eV_per_atom": -2.531, "band_gap_eV": 5.21, "least_direct_gap_eV": 5.21, "magnetic_order": "none"}, "measured": ["Measured at an unlisted temperature: a = 6.213 Å, b = 8.521 Å and c = 9.170 Å (Krogh-Moe, Acta Crystallographica B, 1974; COD 2105428). The relaxed volume is 0.4% larger. In the measured cell, the relaxed fractional coordinates put every atom within 0.14 Å of its measured place."], "notes_on_the_results": {"notes": ["Relaxed CsB₃O₅: space group P2_12_12_1, 36 atoms in the primitive cell, 13.54 Å³ per atom, 3.34 g/cm³", "Neighbours: Cs has 10 O at 3.04 to 3.81 Å [2 more O at 3.96 to 4.05 Å]. B1 and B3 have 3 O at 1.36 to 1.41 Å. B2 has 4 O (2 at 1.48 and 2 at 1.49 Å). O1 has 2 B at 1.36 and 1.49 Å (122° apart) and 3 Cs (1 at 3.04, 1 at 3.67 and 1 at 3.73 Å). O2 has 2 B at 1.36 and 1.49 Å (126° apart) and 2 Cs at 3.25 and 3.81 Å. O3 and O4 have 2 B at 1.38 to 1.48 Å (117 to 120° apart) and 2 Cs at 3.12 to 3.24 Å. O5 has 2 B at 1.37 and 1.48 Å (122° apart) and 1 Cs at 3.28 Å. The shortest Cs–B distance is 3.53 Å and Cs–Cs 3.88 Å.", "Formation energy: −2.531 eV per atom, from bcc Cs (space group Im-3m), α-rhombohedral B (space group R-3m) and O₂ molecules.", "Magnetism: no moments survive from a start with parallel spins.", "Band gap (rVV10): 5.21 eV, direct, at Γ."]}, "run_times": {"this_calculation": ["The learned potential PET-MAD, first guess at the structure, which DFT may not use (36 atoms): 16 s on 4 vCPUs (Intel Xeon).", "VASP, rVV10 single point, 2 runs (36 atoms): 3.5 min (54 k-points) and 3.6 min (12 k-points, spin-polarised, light settings) on 32 vCPUs (AMD EPYC).", "The learned potential PET-OMat, finite-difference Hessian to precondition DFT's relaxation (36 atoms): 14 s on 4 vCPUs (Intel Xeon).", "VASP, rVV10 relaxation (36 atoms, 12 k-points, 6 steps): 7.7 min on 32 vCPUs (AMD EPYC).", "VASP, rVV10 single point with band energies (36 atoms, 24 k-points, bands at 61 k-points): 4.6 min on 32 vCPUs (AMD EPYC).", "Together these used 10 vCPU-hours."]}}